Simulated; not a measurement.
{"formula": "SbP2", "space_group": "C2/m", "property": "band gap", "method": {"name": "HSE06, without phonons or spin–orbit coupling, but for the values that name the coupling", "program": "dft", "known_error": "In our tests HSE06 closed several narrow gaps, of up to 0.3 eV, and an optical one of 0.75 eV. A zero can also be false where the real crystal has a lower symmetry."}, "values": {"band_gap_eV": 0.0, "band_gap_with_spin_orbit_eV": 0.0}, "structure": {"cell": {"a": 12.414, "b": 3.701, "c": 6.295, "beta": 96.73}, "sites": [["Sb", "4i", -0.0005, 0, 0.2571], ["P", "4i", 0.307, 0, 0.5197], ["P", "4i", 0.3559, 0, 0.1947]], "relaxed_in": "r²SCAN+rVV10", "starting_structure": "a calculated one from the Alexandria database"}, "ground_state": {"method": "r²SCAN+rVV10", "program": "dft", "energy_above_hull_meV_per_atom": 101, "band_gap_eV": 0.0, "band_gap_with_spin_orbit_eV": 0.0, "magnetic_order": "none"}, "notes_on_the_results": {"notes": ["When HSE06 is made self-consistent with spin–orbit coupling, there is still no gap.", "The remaining notes are on the crystal's structure and ground state.", "Another structure of this formula, one from Alexandria in space group C2/m too but with its atoms arranged differently, lies 48 meV per atom below the crystal."]}, "run_times": {"this_property": ["HSE06 single point with band energies (6 atoms, 120 k-points, bands at 9 k-points): 15 s on 16 vCPUs (Intel Xeon).", "r²SCAN+SOC single point with band energies (6 atoms, 200 k-points, with a search for the band edges over many further k-points): 16 s on 16 vCPUs (Intel Xeon).", "HSE06+SOC single point with band energies (6 atoms, 120 k-points, bands at 3 k-points): 2.5 min on 16 vCPUs (Intel Xeon).", "r²SCAN single point, 2 runs (6 atoms): 3 s (72 k-points) and 12 s (640 k-points) on 4 vCPUs (AMD EPYC).", "r²SCAN single point with band energies, 2 runs (6 atoms, 384 k-points): 11 s (bands at 414 k-points) and 17 s (bands at 1,452 k-points) on 16 vCPUs (Intel Xeon).", "r²SCAN single point with band energies, 2 runs (6 atoms, 384 k-points, bands at 26 k-points): 6 to 13 s each on 4 vCPUs.", "Together these used 58 vCPU-minutes."]}}